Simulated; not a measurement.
{"formula": "C20H26O16Zn2", "space_group": "P-1", "property": "surface energy and band edges", "of": {"face": "(1 0 0)", "termination": "Zn, with O at 0.35 Å beneath it as cut"}, "method": {"name": "r²SCAN+rVV10 on a slab, with HSE06 for the band edges that are marked so", "program": "dft", "known_error": "In our tests on ten faces, ionisation energies were on average 0.4 eV off in HSE06 and 0.8 in r²SCAN, and up to 1.1 and 1.7 too low (MgO), and seven faces' affinities 0.3 and 0.4 eV off on average, and up to 0.9 and 1.2; the surface energy is untested."}, "notes": ["Layers, chains or molecules can stay where the learned potential left them, with forces under the limit, so the outer atoms' moves are unsure.", "The cut breaks 5.2 Zn–O (1.97 to 2.10 Å) bonds per nm², for the two new faces together.", "The slab is bare and stoichiometric. A learned potential (PET-OMat) chose its cut and starting positions, from which r²SCAN+rVV10 relaxed it, with its middle held. A reconstruction may have been missed.", "The remaining notes are on the crystal's structure and ground state.", "The gap in r²SCAN+rVV10 is typically 20 to 30% too narrow, by our tests."], "caution": "Some of these results are doubtful; see the notes after them.", "values": {"surface_energy_J_per_m2": 0.35, "ionisation_energy_eV": 6.38, "electron_affinity_eV": 3.47, "ionisation_energy_hse06_eV": 6.79, "electron_affinity_hse06_eV": 3.1, "gap_at_face_eV": 2.91, "tensile_surface_stress_averaged_over_directions_N_per_m": -0.1, "outer_atoms_move_out_from_slab_middle_A": {"Zn": -0.47}}, "structure": {"cell": {"a": 7.463, "b": 8.517, "c": 9.755, "alpha": 68.81, "beta": 77.68, "gamma": 85.86}, "sites": [["Zn", "2i", 0.0336, 0.1458, 0.1134], ["H", "2i", 0.1035, 0.1258, 0.5595], ["H", "2i", 0.1724, 0.5813, 0.9759], ["H", "2i", 0.2554, 0.5138, 0.6967], ["H", "2i", 0.2828, 0.6057, 0.2282], ["H", "2i", 0.3162, 0.8908, 0.0787], ["H", "2i", 0.2473, 0.8074, 0.5998], ["H", "2i", 0.2969, 0.7385, 0.899], ["H", "2i", 0.2783, 0.887, 0.2434], ["H", "2i", 0.3724, 0.0609, 0.3874], ["H", "2i", 0.4144, 0.0375, 0.6422], ["H", "2i", 0.4362, 0.3056, 0.0259], ["H", "2i", 0.4383, 0.1138, 0.0851], ["H", "2i", 0.466, 0.7094, 0.5866], ["C", "2i", 0.1485, 0.1933, 0.802], ["C", "2i", 0.1599, 0.3063, 0.2595], ["C", "2i", 0.153, 0.2523, 0.5312], ["C", "2i", 0.1825, 0.3083, 0.6419], ["C", "2i", 0.1878, 0.3617, 0.382], ["C", "2i", 0.2413, 0.473, 0.6065], ["C", "2i", 0.2525, 0.5238, 0.3449], ["C", "2i", 0.2772, 0.5801, 0.4571], ["C", "2i", 0.3756, 0.8007, 0.5233], ["C", "2i", 0.4684, 0.9704, 0.4439], ["O", "2i", 0.0816, 0.164, 0.2984], ["O", "2i", 0.1283, 0.2613, 0.8999], ["O", "2i", 0.146, 0.0364, 0.8315], ["O", "2i", 0.1881, 0.6874, 0.8901], ["O", "2i", 0.2151, 0.3968, 0.1248], ["O", "2i", 0.2669, 0.9579, 0.141], ["O", "2i", 0.3362, 0.7421, 0.411], ["O", "2i", 0.479, 0.7884, 0.9644]], "relaxed_in": "r²SCAN+rVV10", "starting_structure": "a measured one from the Crystallography Open Database", "slab": {"atoms": 192, "thickness_A": 21.9, "surface_cell": {"a": 8.52, "b": 9.76, "gamma": 68.8}}}, "ground_state": {"method": "r²SCAN+rVV10", "program": "dft", "energy_above_hull_meV_per_atom": 138, "magnetic_order": "none"}, "notes_on_the_results": {"notes": ["Relaxing moves O atoms by up to 2.3 Å, so the values are of a face that has rearranged, and may no longer end as it was cut."]}, "run_times": {"this_property": ["The learned potential PET-OMat, first guess at the structure, which DFT may not use (64 atoms): 37 s on 4 vCPUs (AMD EPYC).", "The learned potential PET-OMat, screening and relaxations of candidate slabs, 4 runs: from 7.6 min (at most 128 atoms, 1 face) to 32 min (at most 128 atoms, 7 faces) on 16 vCPUs (AMD EPYC), summing to 74 min.", "r²SCAN+rVV10 single point, 16 runs: from 11 s (64 atoms, 36 k-points) to 2.6 min (192 atoms, 6 k-points, cell with vacuum) on 16 vCPUs, summing to 12 min.", "r²SCAN+rVV10 relaxation in a fixed cell, 8 runs (cell with vacuum): from 59 s (128 atoms, 6 k-points, 16 steps) to 3.1 min (192 atoms, 6 k-points, 12 steps) on 16 vCPUs, summing to 15 min.", "r²SCAN+rVV10 single point with band energies, 6 runs: from 6 s (64 atoms, 18 k-points, bands at 1 k-point) to 3.4 min (192 atoms, 9 k-points, bands at 20 k-points, cell with vacuum) on 16 vCPUs, summing to 9.6 min.", "HSE06 single point with band energies (64 atoms, 18 k-points, bands at 4 k-points): 28 s on 32 vCPUs (Intel Xeon).", "HSE06 single point, 4 runs (128 atoms, 4 k-points, cell with vacuum): 92 s to 2.5 min each on 16 vCPUs, summing to 7.9 min.", "Together these used 32 vCPU-hours.", "These runs were for 4 cuts of its faces together."]}}